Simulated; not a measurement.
{"subject": "Diffusion of Ni along the coincidence interface of W(001) with TiN(001)", "series": ["Solutes and the host's own atoms diffusing along the coincidence interface of W(001) with TiN(001), in which the moving element changes", "Diffusion of Ni along interfaces of W (bcc), in which the liner or cap changes"], "method": "Plane-wave PAW r²SCAN, at a cutoff of 510 eV, with no spin–orbit coupling, zero-point energy, tunnelling or entropy. The periodic cell has 143 sites and one defect, 9.0 Å from its images. Its size is fixed, as are the atoms at its second interface, 14.6 Å away through the W and 8.7 Å on the other side. The perfect crystal's cell has 128 sites, and meshes that are about as dense. A learned potential proposed the defect's forms and the hops between them, some of several atoms at once, from 4.5 Å into the W, where heights are negative, to 1.0 Å beyond the interface. The guest wasn't tried on the sites of the TiN or inside that, where it may lie lower. An optimiser of ours then relaxed on r²SCAN's forces the forms that might be lowest, and the forms and saddles of the lowest routes, aiming at 0.03 eV/Å, on 5 k-points and with a Gaussian smearing of 0.25 eV. It passed by those of the host's hops that the potential, corrected by the case's DFT results, put about 0.3 eV or more under their route's top. For some lesser hop it found only a path that stays under the route's top, and no saddle. Hops in which atoms pass from site to site in a ring round the cell were left out. Each relaxed hop was traced from end to end, in steps that move no atom by more than about 1 Å, so a short one may have no points but its ends and its top. No frequencies were calculated. Each energy is a single point on 30 k-points, with a search for lower electronic states, extrapolated from a smearing of 0.15 eV. There the program solves a few k-points and interpolates to the rest, and the search's trials take a coarser mesh. The other methods are such single points on r²SCAN's deciding structures, on 30 k-points, scaled to their own volume of W: PBEsol (480 eV, lengths × 0.9952) and RPBE (480 eV, lengths × 1.0091). Lengths, charges and moments are r²SCAN's. A route is a chain of hops that carries Ni on without end, at least partly along the named direction, and its migration barrier is its highest point over that defect's lowest form. A guest and its vacancy or extra atom travel together, within about half the cell's width, so routes on which they part are left out. Each activation energy counts from the lowest state in its own cell, so where the interface binds the mover it can have a higher one than the crystal and still carry more. An activation energy adds the cost of forming that defect from the lowest state of Ni in the same cell, with the host's atoms taken from or given to the perfect crystal.", "known_errors": "In random cases without a gap, a second search, twice as hard and on another potential, changed the easiest direction's value by 0.03 eV on average (2% of the mean value), and by over 0.1 eV in 4 of 32, and the other direction's by 0.02 eV on average (1% of the mean value), and by over 0.1 eV in 3 of 32. In tests, mostly of metals' grain boundaries, a new search in a cell of about twice the area changed the easiest direction's value by 0.15 eV on average (8% of the mean value), and by over 0.1 eV in 7 of 12, and the other direction's by 0.13 eV on average (6% of the mean value), and by over 0.1 eV in 3 of 11. One ordered boundary or interface at 0 K isn't a real one, which is more disordered and has many routes.", "lab_check": "This sort missed its lab check, of activation energies along wires' interfaces. Differences between liners or caps were off by 0.39 eV, or 128% of their measured size. Real liners and caps are often amorphous, and ours are crystals.", "clean_interface": {"method": "r²SCAN", "surface_cells_of_wire_and_partner": [8, 9], "angle_between_their_shortest_lattice_vectors_deg": 45.0, "wire_strain_percent": 0, "partner_principal_strains_percent": [-0.2, -0.2], "wire_thickness_A": 14.6, "partner_thickness_A": 8.7, "wire_atoms_in_a_full_layer": 8, "wire_atoms_added_at_the_interface": -1, "wires_outer_layers": [{"atoms": 7, "spacing_from_the_partners_first_layer_A": 2.14}], "pairs_across_the_interface": {"W-N": {"shortest_A": 2.17, "within_2.8_A": {"pairs_per_nm2": 8.7, "mean_A": 2.23}}, "W-Ti": {"shortest_A": 2.57, "within_3.86_A": {"pairs_per_nm2": 39.8, "mean_A": 3.21}}}, "work_of_separation_J_m2": 2.54, "parted_face": "The faces keep the interface's own arrangement or number of atoms, so they aren't both perfect.", "work_of_adhesion_against_a_perfect_face_J_m2": 2.47, "work_of_parting_one_layer_within_the_wire_J_m2": 5.62, "found_by": "learned potentials' searches over translations and the number of the wire's atoms, with the lowest forms relaxed in r²SCAN. The orientation and termination were chosen, and the interface was kept sharp."}, "doubts": ["Some of these results are doubtful; see the notes after them."], "in_the_perfect_crystal": [{"defect": "Ni on a site", "searched": {"PET-MAD": {"starts": 5, "forms": 1}, "r²SCAN": {"forms": 1}}, "forms": [{"form": "A", "Ni": {"neighbours_A": {"W": [2.73, 2.73, 2.74, 2.74, 2.74, 2.74, 2.74, 2.74, 3.13, 3.13, 3.13, 3.13, 3.13, 3.13]}, "next_atom_beyond_those_A": 4.47, "Voronoi_volume_A3": 15.7, "from_the_nearest_W_site_A": 0.0, "Bader_charge_e": -0.32, "moment_muB": -0.0}, "over_the_lowest_form_eV": {"r²SCAN": 0.0}}], "lowest_form_over_the_lowest_state_of_Ni_here_eV": {"r²SCAN": 0.0, "PBEsol": 0.0, "RPBE": 0.0}}, {"defect": "Ni in place of W, with one W vacancy", "searched": {"PET-MAD": {"starts": 25, "forms": 5, "paths": 15}, "r²SCAN": {"forms": 2, "paths": 2}}, "forms": [{"form": "A", "Ni": {"neighbours_A": {"W": [2.72, 2.72, 2.72, 2.73, 2.73, 2.73, 2.77, 3.08, 3.08, 3.08, 3.16, 3.16, 3.16]}, "next_atom_beyond_those_A": 4.41, "Voronoi_volume_A3": 17.1, "from_the_nearest_W_site_A": 0.04, "Bader_charge_e": -0.33, "moment_muB": 0.0}, "emptiest_W_site_before_it_was_emptied": {"neighbours_A": {"W": [2.74, 2.74, 2.74, 2.74, 2.74, 2.74, 2.74, 2.74, 3.17, 3.17, 3.17, 3.17, 3.17, 3.17]}, "next_atom_beyond_those_A": 4.48, "Voronoi_volume_A3": 15.9}, "nearest_atom_to_that_site_now_A": 2.68, "Ni_to_that_A": 2.7, "over_the_lowest_form_eV": {"r²SCAN": 0.0}}, {"form": "B", "Ni": {"neighbours_A": {"W": [2.67, 2.67, 2.68, 2.68, 2.77, 2.77, 2.78, 2.78, 3.11, 3.12, 3.13, 3.14, 3.22]}, "next_atom_beyond_those_A": 4.39, "Voronoi_volume_A3": 15.8, "from_the_nearest_W_site_A": 0.07, "Bader_charge_e": -0.43, "moment_muB": -0.0}, "emptiest_W_site_before_it_was_emptied": {"neighbours_A": {"W": [2.74, 2.74, 2.74, 2.74, 2.74, 2.74, 2.74, 2.74, 3.17, 3.17, 3.17, 3.17, 3.17, 3.17]}, "next_atom_beyond_those_A": 4.48, "Voronoi_volume_A3": 15.9}, "nearest_atom_to_that_site_now_A": 2.7, "Ni_to_that_A": 3.1, "over_the_lowest_form_eV": {"r²SCAN": 0.36}}], "lowest_form_over_the_lowest_state_of_Ni_here_eV": {"r²SCAN": 3.32, "PBEsol": 3.19, "RPBE": 2.97}, "main_hops": [{"hop": 1, "between_forms": ["A", "A"], "atoms_that_move_A": [["Ni", 2.66]], "Ni_at_the_top": {"neighbours_A": {"W": [2.62, 2.62, 2.63, 2.63, 2.63, 2.63]}, "next_atom_beyond_those_A": 3.39, "Voronoi_volume_A3": 18.9, "Bader_charge_e": -0.23, "moment_muB": 0.72}, "top_over_its_two_ends_eV": {"r²SCAN": [0.78, 0.78]}, "top_over_the_lowest_form_eV": {"r²SCAN": 0.78}}, {"hop": 2, "between_forms": ["A", "B"], "atoms_that_move_A": [["W", 2.64]], "W_at_the_top": {"neighbours_A": {"Ni": [2.59], "W": [2.61, 2.61, 2.73, 2.73, 2.75]}, "next_atom_beyond_those_A": 3.12, "Voronoi_volume_A3": 19.2, "Bader_charge_e": 0.17, "moment_muB": 0.0}, "top_over_its_two_ends_eV": {"r²SCAN": [1.75, 1.39]}, "top_over_the_lowest_form_eV": {"r²SCAN": 1.75}}], "lowest_route_in_any_direction": {"hops_in_a_repeat": 5, "repeat_A": 2.74, "highest_hop": 2, "migration_barrier_eV": {"r²SCAN": 1.75, "PBEsol": 1.59, "RPBE": 1.56}}}, {"defect": "Ni as an interstitial, or on a site beside an interstitial W atom", "searched": {"PET-MAD": {"starts": 34, "forms": 1, "paths": 42}, "r²SCAN": {"forms": 1, "paths": 2}}, "forms": [{"form": "A", "Ni": {"neighbours_A": {"W": [2.16, 2.16, 2.16, 2.16]}, "next_atom_beyond_those_A": 2.83, "Voronoi_volume_A3": 12.1, "from_the_nearest_W_site_A": 1.77, "Bader_charge_e": -0.89, "moment_muB": 0.0}, "over_the_lowest_form_eV": {"r²SCAN": 0.0}}], "lowest_form_over_the_lowest_state_of_Ni_here_eV": {"r²SCAN": 5.7, "PBEsol": 5.69, "RPBE": 5.55}, "main_hops": [{"hop": 1, "between_forms": ["A", "A"], "atoms_that_move_A": [["Ni", 1.12]], "Ni_at_the_top": {"neighbours_A": {"W": [2.09, 2.16, 2.16, 2.44, 2.46]}, "next_atom_beyond_those_A": 2.97, "Voronoi_volume_A3": 12.5, "Bader_charge_e": -0.82, "moment_muB": 0.0}, "top_over_its_two_ends_eV": {"r²SCAN": [0.11, 0.11]}, "top_over_the_lowest_form_eV": {"r²SCAN": 0.11}}], "lowest_route_in_any_direction": {"hops_in_a_repeat": 4, "repeat_A": 3.17, "highest_hop": 1, "migration_barrier_eV": {"r²SCAN": 0.11, "PBEsol": 0.1, "RPBE": 0.09}}}], "at_the_interface": [{"defect": "Ni on a site", "searched": {"PET-MAD": {"starts": 39, "forms": 23}, "r²SCAN": {"forms": 1}}, "forms": [{"form": "A", "Ni": {"height_A": -1.43, "neighbours_A": {"Ti": [2.39], "W": [2.51, 2.51, 2.55, 2.55, 2.77, 2.92, 2.93], "N": [2.98]}, "next_atom_beyond_those_A": 3.1, "Voronoi_volume_A3": 15.3, "from_the_nearest_W_site_A": 0.64, "Bader_charge_e": -0.7, "moment_muB": 0.0}, "over_the_lowest_form_eV": {"r²SCAN": 0.0}}], "lowest_form_over_the_lowest_state_of_Ni_here_eV": {"r²SCAN": 0.69, "PBEsol": 0.86, "RPBE": 0.55}}, {"defect": "Ni in place of W, with one W vacancy", "searched": {"PET-MAD": {"starts": 292, "forms": 305, "paths": 367}, "r²SCAN": {"forms": 44, "paths": 10, "further_tops_looked_at": 3}}, "forms": [{"form": "A", "Ni": {"height_A": -1.48, "neighbours_A": {"Ti": [2.37], "W": [2.5, 2.51, 2.51, 2.52, 2.7, 2.97, 3.01]}, "next_atom_beyond_those_A": 3.16, "Voronoi_volume_A3": 15.6, "from_the_nearest_W_site_A": 2.4, "Bader_charge_e": -0.82, "moment_muB": 0.0}, "emptiest_W_site_before_it_was_emptied": {"height_A": -1.07, "neighbours_A": {"N": [2.17], "W": [2.58, 2.61, 2.76, 2.85], "Ti": [2.62, 2.93]}, "next_atom_beyond_those_A": 3.12, "Voronoi_volume_A3": 16.4}, "nearest_atom_to_that_site_now_A": 2.37, "Ni_to_that_A": 2.9, "over_the_lowest_form_eV": {"r²SCAN": 0.0}}, {"form": "B", "Ni": {"height_A": -1.43, "neighbours_A": {"Ti": [2.47], "W": [2.51, 2.52, 2.53, 2.55, 2.73, 2.98, 3.11], "N": [2.91]}, "next_atom_beyond_those_A": 3.31, "Voronoi_volume_A3": 15.9, "from_the_nearest_W_site_A": 0.6, "Bader_charge_e": -0.75, "moment_muB": 0.0}, "emptiest_W_site_before_it_was_emptied": {"height_A": -1.05, "neighbours_A": {"N": [2.39, 2.9], "W": [2.61, 2.72, 2.77, 2.78, 3.05, 3.11], "Ti": [2.61, 2.68]}, "next_atom_beyond_those_A": 3.16, "Voronoi_volume_A3": 15.7}, "nearest_atom_to_that_site_now_A": 2.44, "Ni_to_that_A": 2.98, "over_the_lowest_form_eV": {"r²SCAN": 0.1}}, {"form": "C", "Ni": {"height_A": -1.38, "neighbours_A": {"W": [2.43, 2.48, 2.49, 2.62, 2.74, 2.86, 2.93], "Ti": [2.53], "N": [2.77]}, "next_atom_beyond_those_A": 3.22, "Voronoi_volume_A3": 15.1, "from_the_nearest_W_site_A": 0.55, "Bader_charge_e": -0.62, "moment_muB": 0.0}, "emptiest_W_site_before_it_was_emptied": {"height_A": -1.05, "neighbours_A": {"N": [2.38, 2.9], "W": [2.61, 2.72, 2.77, 2.79, 3.05, 3.11], "Ti": [2.62, 2.67]}, "next_atom_beyond_those_A": 3.16, "Voronoi_volume_A3": 15.7}, "nearest_atom_to_that_site_now_A": 1.75, "Ni_to_that_A": 3.5, "host_atoms_well_off_their_sites": 1, "over_the_lowest_form_eV": {"r²SCAN": 1.73}}, {"form": "D", "Ni": {"height_A": -2.73, "neighbours_A": {"W": [2.56, 2.65, 2.65, 2.73, 2.74, 2.96, 2.98, 3.02, 3.03, 3.06, 3.25, 3.25]}, "next_atom_beyond_those_A": 3.94, "Voronoi_volume_A3": 18.0, "from_the_nearest_W_site_A": 0.3, "Bader_charge_e": -0.34, "moment_muB": 0.0}, "emptiest_W_site_before_it_was_emptied": {"height_A": -1.05, "neighbours_A": {"N": [2.38, 2.9], "W": [2.61, 2.72, 2.77, 2.79, 3.05, 3.11], "Ti": [2.62, 2.67]}, "next_atom_beyond_those_A": 3.16, "Voronoi_volume_A3": 15.7}, "nearest_atom_to_that_site_now_A": 2.48, "Ni_to_that_A": 3.08, "over_the_lowest_form_eV": {"r²SCAN": 1.8}}, {"form": "E", "Ni": {"height_A": -3.0, "neighbours_A": {"W": [2.32, 2.41, 2.48, 2.61, 2.64, 2.7, 2.74, 2.92]}, "next_atom_beyond_those_A": 3.06, "Voronoi_volume_A3": 14.2, "from_the_nearest_W_site_A": 0.67, "Bader_charge_e": -0.66, "moment_muB": 0.0}, "emptiest_W_site_before_it_was_emptied": {"height_A": -1.08, "neighbours_A": {"N": [2.17]}, "next_atom_beyond_those_A": 2.62, "Voronoi_volume_A3": 16.6}, "nearest_atom_to_that_site_now_A": 2.32, "Ni_to_that_A": 3.27, "host_atoms_well_off_their_sites": 1, "over_the_lowest_form_eV": {"r²SCAN": 1.84}}], "lowest_form_over_the_lowest_state_of_Ni_here_eV": {"r²SCAN": 1.74, "PBEsol": 2.07, "RPBE": 1.47}, "main_hops": [{"hop": 1, "between_forms": ["E", "C"], "atoms_that_move_A": [["Ni", 2.91]], "Ni_at_the_top": {"height_A": -2.18, "neighbours_A": {"W": [2.27, 2.43, 2.46, 2.58, 2.72, 2.91]}, "next_atom_beyond_those_A": 3.15, "Voronoi_volume_A3": 17.2, "Bader_charge_e": -0.59, "moment_muB": 0.0}, "top_over_its_two_ends_eV": {"r²SCAN": [0.99, 1.1]}, "top_over_the_lowest_form_eV": {"r²SCAN": 2.83}}, {"hop": 2, "between_forms": ["D", "E"], "atoms_that_move_A": [["W", 2.59]], "W_at_the_top": {"height_A": -1.11, "neighbours_A": {"N": [2.33, 2.76], "Ni": [2.36], "W": [2.56], "Ti": [2.6, 2.83]}, "next_atom_beyond_those_A": 3.02, "Voronoi_volume_A3": 17.6, "Bader_charge_e": 0.21, "moment_muB": 0.0}, "top_over_its_two_ends_eV": {"r²SCAN": [1.1, 1.07]}, "top_over_the_lowest_form_eV": {"r²SCAN": 2.9}}], "lowest_route_along_[010]": {"hops_in_a_repeat": 29, "repeat_A": {"[010]": 6.34, "[-100]": 6.34}, "highest_hop": 2, "migration_barrier_eV": {"r²SCAN": 2.9, "PBEsol": 2.5, "RPBE": 2.63}}, "lowest_route_along_[-100]": {"hops_in_a_repeat": 29, "repeat_A": {"[010]": 6.34, "[-100]": 6.34}, "highest_hop": 2, "migration_barrier_eV": {"r²SCAN": 2.9, "PBEsol": 2.5, "RPBE": 2.63}}}, {"defect": "Ni as an interstitial, or on a site beside an interstitial W atom", "searched": {"PET-MAD": {"starts": 327, "forms": 90, "paths": 697}, "r²SCAN": {"forms": 18, "paths": 6, "further_tops_looked_at": 3}}, "forms": [{"form": "A", "Ni": {"height_A": -1.49, "neighbours_A": {"Ti": [2.31], "W": [2.51, 2.51, 2.54, 2.54, 2.76, 2.85, 2.93, 2.93, 3.0]}, "next_atom_beyond_those_A": 3.16, "Voronoi_volume_A3": 14.6, "from_the_nearest_W_site_A": 2.44, "Bader_charge_e": -0.75, "moment_muB": 0.0}, "over_the_lowest_form_eV": {"r²SCAN": 0.0}}, {"form": "B", "Ni": {"height_A": -1.47, "neighbours_A": {"Ti": [2.34], "W": [2.5, 2.5, 2.57, 2.58, 2.77, 2.78, 2.92, 2.98], "N": [3.0]}, "next_atom_beyond_those_A": 3.06, "Voronoi_volume_A3": 14.5, "from_the_nearest_W_site_A": 0.77, "Bader_charge_e": -0.71, "moment_muB": 0.0}, "W_atom_farthest_off_a_site": {"height_A": -1.07, "neighbours_A": {"N": [2.26], "W": [2.52, 2.52, 2.98], "Ti": [2.52], "Ni": [2.77]}, "next_atom_beyond_those_A": 2.99, "Voronoi_volume_A3": 15.8, "from_the_nearest_W_site_A": 2.11}, "Ni_to_that_A": 2.77, "host_atoms_well_off_their_sites": 1, "over_the_lowest_form_eV": {"r²SCAN": 1.2}}, {"form": "C", "Ni": {"height_A": -0.34, "neighbours_A": {"N": [1.76]}, "next_atom_beyond_those_A": 2.4, "Voronoi_volume_A3": 11.4, "from_the_nearest_W_site_A": 1.74, "Bader_charge_e": -0.63, "moment_muB": 0.0}, "over_the_lowest_form_eV": {"r²SCAN": 1.51}}], "lowest_form_over_the_lowest_state_of_Ni_here_eV": {"r²SCAN": 0.0, "PBEsol": 0.0, "RPBE": 0.0}, "main_hops": [{"hop": 1, "between_forms": ["C", "B"], "atoms_that_move_A": [["Ni", 2.37], ["W", 2.04], ["W", 0.95]], "Ni_at_the_top": {"height_A": -0.74, "neighbours_A": {"N": [2.05], "Ti": [2.3], "W": [2.36, 2.46, 2.58]}, "next_atom_beyond_those_A": 2.74, "Voronoi_volume_A3": 14.1, "Bader_charge_e": -0.43, "moment_muB": 0.0}, "top_over_its_two_ends_eV": {"r²SCAN": [2.42, 2.73]}, "top_over_the_lowest_form_eV": {"r²SCAN": 3.93}}], "lowest_route_along_[010]": {"hops_in_a_repeat": 8, "repeat_A": {"[010]": 6.34, "[-100]": 6.34}, "highest_hop": 1, "migration_barrier_eV": {"r²SCAN": 3.93, "PBEsol": 3.69, "RPBE": 3.61}}, "lowest_route_along_[-100]": {"hops_in_a_repeat": 8, "repeat_A": {"[010]": 6.34, "[-100]": 6.34}, "highest_hop": 1, "migration_barrier_eV": {"r²SCAN": 3.93, "PBEsol": 3.69, "RPBE": 3.61}}}], "result": {"in the perfect crystal": {"carried_in_r²SCAN_by": "Ni in place of W, with one W vacancy", "activation_energy_eV": {"r²SCAN": 5.07, "PBEsol": 4.77, "RPBE": 4.53}}, "along [010]": {"carried_in_r²SCAN_by": "Ni as an interstitial, or on a site beside an interstitial W atom", "activation_energy_eV": {"r²SCAN": 3.93, "PBEsol": 3.69, "RPBE": 3.61}}, "along [-100]": {"carried_in_r²SCAN_by": "Ni as an interstitial, or on a site beside an interstitial W atom", "activation_energy_eV": {"r²SCAN": 3.93, "PBEsol": 3.69, "RPBE": 3.61}}, "segregation_energy_eV_negative_if_bound": {"r²SCAN": -2.95, "PBEsol": -2.77, "RPBE": -2.55}, "easiest_top_over_the_lowest_state_in_the_perfect_crystal_eV": {"r²SCAN": 0.98, "PBEsol": 0.92, "RPBE": 1.06}, "easiest_direction_less_the_perfect_crystal_eV": {"r²SCAN": -1.14, "PBEsol": -1.09, "RPBE": -0.92}, "agreement": "The methods agree on the sign. In r²SCAN, PBEsol and RPBE the activation energy is lower along the interface. They span 0.22 eV, or 19% of the largest.", "with_the_segregation_energy_counted": {"about": "That difference plus the segregation energy is the change in the activation energy of the flux of Ni, while it's dilute and in equilibrium with the perfect crystal. A strongly bound one soon fills its sites, and then gains less.", "easiest_direction_less_the_perfect_crystal_eV": {"r²SCAN": -4.09, "PBEsol": -3.86, "RPBE": -3.47}, "agreement": "The methods agree on the sign. In r²SCAN, PBEsol and RPBE that flux has a lower activation energy along the interface. They span 0.62 eV, or 15% of the largest."}, "log10_rates": {"about": "The common logarithm of (kT/h) exp(−E/kT), per second, with that activation energy as E. The prefactor is assumed, and entropies and correlation are left out, so it may be off by a few powers of ten.", "at_100_C": {"easiest direction": {"r²SCAN": -40.2, "PBEsol": -36.9, "RPBE": -35.9, "spread": 4.3}, "perfect crystal": {"r²SCAN": -55.6, "PBEsol": -51.5, "RPBE": -48.3, "spread": 7.3}}, "at_400_C": {"easiest direction": {"r²SCAN": -16.3, "PBEsol": -14.5, "RPBE": -13.9, "spread": 2.4}, "perfect crystal": {"r²SCAN": -24.8, "PBEsol": -22.6, "RPBE": -20.8, "spread": 4.0}}}}, "structures": {"of": "Ni as an interstitial, or on a site beside an interstitial W atom, at the interface, relaxed in r²SCAN", "cell_A": [[6.3378, 6.3378, 0.0], [-6.3378, 6.3378, 0.0], [-0.3245, -0.1591, 23.2528]], "interface_at_z_A": 11.63, "symbols": "Ti N Ti N Ti N Ti N Ti N Ti N Ti N Ti N Ti N W W W W W W W W Ti N Ti N Ti N Ti N Ti N Ti N Ti N Ti N Ti N Ti N Ti N Ti N Ti N Ti N Ti N Ti N Ti N Ti N Ti N Ti N Ti N Ti N Ti N Ti N Ti N Ti N Ti N W W W W W W W W W W W W W W W W W W W W W W W W W W W W W W W W W W W W W W W W W W W W W W W W W W W W W W W W W W W W W W W Ni", "lowest_form_A": [[6.41, -4.27, 19.05], [-0.03, -0.02, 19.1], [2.07, -0.14, 19.0], [2.14, -2.21, 19.09], [4.22, -2.2, 18.96], [4.22, -4.28, 18.87], [10.56, -0.16, 19.13], [4.22, 4.1, 19.36], [6.41, 4.2, 19.0], [6.3, 1.95, 19.12], [8.38, 2.06, 19.04], [8.47, -0.02, 19.1], [8.36, -2.13, 18.97], [2.14, 1.96, 19.13], [4.22, 2.05, 19.14], [4.22, -0.14, 18.91], [6.37, -0.15, 19.0], [6.3, -2.21, 19.07], [5.82, -5.66, 21.23], [5.84, -2.35, 21.23], [2.57, -2.35, 21.23], [2.66, 0.99, 21.28], [9.19, -2.43, 21.35], [8.93, 0.67, 21.23], [5.76, 1.0, 21.26], [5.55, 3.93, 21.37], [6.36, 2.08, 12.78], [6.3, -0.05, 12.6], [8.39, -0.15, 12.72], [8.47, -2.21, 12.62], [4.26, 4.13, 12.8], [4.23, 2.05, 12.86], [4.22, -0.11, 12.71], [4.14, -2.2, 12.58], [6.3, -2.2, 12.44], [6.3, -4.36, 12.6], [2.05, 2.07, 12.72], [2.14, -0.03, 12.69], [2.03, -2.21, 12.78], [8.48, 1.96, 12.69], [4.23, -4.3, 12.71], [10.56, -0.13, 12.85], [0.02, -0.15, 12.78], [6.31, 4.13, 12.69], [6.32, -0.1, 14.77], [6.32, -2.2, 14.73], [8.43, -2.2, 14.82], [2.1, 2.03, 14.84], [4.19, 1.99, 14.82], [4.22, -0.1, 14.8], [4.21, -2.2, 14.74], [4.22, -4.31, 14.79], [6.32, -4.31, 14.76], [-0.01, -0.08, 14.85], [2.13, -0.06, 14.8], [2.11, -2.2, 14.82], [8.47, 1.99, 14.79], [8.43, -0.1, 14.83], [10.53, -0.06, 14.81], [4.21, 4.13, 14.88], [6.32, 4.13, 14.86], [6.33, 2.01, 14.85], [6.32, -2.22, 16.91], [6.34, -4.31, 16.92], [2.13, 2.02, 16.99], [2.1, -0.09, 16.92], [4.22, -0.05, 16.95], [4.22, -2.2, 16.88], [4.23, -4.35, 16.96], [10.56, -0.11, 16.98], [-0.04, -0.06, 16.96], [6.32, 4.13, 16.96], [2.12, -2.22, 16.91], [8.43, 2.02, 16.93], [8.46, -0.07, 16.96], [8.44, -2.2, 16.92], [4.21, 4.12, 17.02], [4.22, 2.04, 16.99], [6.3, 2.01, 16.98], [6.33, -0.09, 16.9], [7.36, -3.94, 22.76], [7.37, -0.79, 22.74], [4.21, -0.77, 22.72], [4.21, 2.37, 22.9], [10.54, -0.75, 22.84], [4.21, -3.95, 22.72], [7.4, 2.4, 22.76], [1.05, -0.79, 22.75], [9.28, -2.2, 1.14], [9.28, 0.98, 1.12], [6.13, 0.95, 1.13], [6.13, 4.14, 1.14], [6.12, -5.36, 1.12], [6.11, -2.2, 1.11], [2.96, -2.2, 1.11], [2.94, 0.95, 1.13], [10.88, -0.61, 2.71], [4.54, -3.78, 2.67], [7.71, 2.55, 2.69], [1.37, -0.62, 2.7], [7.7, -3.79, 2.69], [7.7, -0.62, 2.69], [4.54, -0.62, 2.67], [4.54, 2.55, 2.73], [9.29, 0.97, 4.27], [2.96, -2.2, 4.27], [6.12, 4.14, 4.28], [6.12, -5.37, 4.27], [6.13, -2.2, 4.26], [6.13, 0.97, 4.28], [2.95, 0.96, 4.28], [9.3, -2.2, 4.28], [4.54, -3.79, 5.84], [4.54, -0.61, 5.83], [1.37, -0.62, 5.87], [7.72, -3.79, 5.85], [7.72, -0.61, 5.85], [7.71, 2.55, 5.87], [4.54, 2.55, 5.88], [10.88, -0.62, 5.88], [6.14, -2.2, 7.38], [6.13, 0.98, 7.43], [2.96, 0.96, 7.43], [9.31, -2.2, 7.43], [9.3, 0.97, 7.43], [2.96, -2.2, 7.42], [6.12, 4.13, 7.44], [6.13, -5.38, 7.43], [7.73, -0.6, 9.01], [7.7, 2.58, 9.07], [4.53, 2.53, 9.1], [10.87, -0.6, 9.09], [4.55, -3.78, 8.96], [4.55, -0.62, 8.96], [1.36, -0.64, 9.07], [7.73, -3.8, 9.01], [9.24, 1.11, 10.56], [3.34, -2.2, 10.55], [6.12, 4.14, 10.54], [6.09, -5.11, 10.55], [6.09, 0.7, 10.56], [2.9, 0.82, 10.55], [9.13, -2.2, 10.54], [6.16, -2.2, 10.14]], "top_of_the_easiest_route_A": [[6.41, -4.27, 19.05], [-0.03, -0.02, 19.1], [2.07, -0.14, 19.0], [2.14, -2.21, 19.09], [4.22, -2.2, 18.96], [4.22, -4.28, 18.87], [10.56, -0.16, 19.13], [4.22, 4.1, 19.36], [6.41, 4.2, 19.0], [6.3, 1.95, 19.12], [8.38, 2.06, 19.04], [8.47, -0.02, 19.1], [8.36, -2.13, 18.97], [2.14, 1.96, 19.13], [4.22, 2.05, 19.14], [4.22, -0.14, 18.91], [6.37, -0.15, 19.0], [6.3, -2.21, 19.07], [5.82, -5.66, 21.23], [5.84, -2.35, 21.23], [2.57, -2.35, 21.23], [2.66, 0.99, 21.28], [9.19, -2.43, 21.35], [8.93, 0.67, 21.23], [5.76, 1.0, 21.26], [5.55, 3.93, 21.37], [6.1, 1.93, 12.76], [6.19, -0.22, 12.78], [8.33, -0.17, 12.75], [8.42, -2.29, 12.67], [4.17, 3.97, 12.74], [4.07, 1.85, 12.64], [4.08, -0.24, 12.79], [4.05, -2.3, 12.65], [6.3, -2.38, 12.69], [6.28, -4.46, 12.6], [2.01, 1.96, 12.73], [1.98, -0.2, 12.87], [1.94, -2.37, 12.76], [8.31, 1.9, 12.7], [4.22, -4.33, 12.74], [10.43, -0.1, 12.7], [-0.12, -0.21, 12.8], [6.22, 4.05, 12.67], [6.27, -0.17, 14.8], [6.27, -2.27, 14.8], [8.4, -2.25, 14.81], [2.04, 1.96, 14.84], [4.12, 1.94, 14.8], [4.14, -0.17, 14.84], [4.13, -2.28, 14.79], [4.15, -4.38, 14.81], [6.27, -4.38, 14.77], [-0.09, -0.15, 14.86], [2.04, -0.16, 14.84], [2.03, -2.28, 14.84], [8.37, 1.93, 14.8], [8.37, -0.16, 14.83], [10.45, -0.13, 14.78], [4.15, 4.07, 14.84], [6.25, 4.06, 14.85], [6.25, 1.95, 14.84], [6.29, -2.26, 16.92], [6.31, -4.35, 16.92], [2.11, 1.99, 16.99], [2.06, -0.12, 16.95], [4.19, -0.07, 16.95], [4.18, -2.24, 16.9], [4.2, -4.38, 16.96], [10.52, -0.14, 16.96], [-0.08, -0.09, 16.97], [6.29, 4.1, 16.95], [2.08, -2.26, 16.94], [8.4, 1.99, 16.93], [8.44, -0.09, 16.96], [8.42, -2.24, 16.92], [4.18, 4.09, 17.0], [4.18, 2.01, 16.97], [6.25, 1.98, 16.98], [6.3, -0.12, 16.92], [7.39, -3.91, 22.76], [7.4, -0.75, 22.74], [4.25, -0.74, 22.71], [4.24, 2.4, 22.9], [10.58, -0.71, 22.83], [4.24, -3.92, 22.71], [7.43, 2.43, 22.75], [1.09, -0.75, 22.74], [9.34, -2.13, 1.14], [9.35, 1.04, 1.11], [6.2, 1.02, 1.12], [6.2, 4.21, 1.13], [6.19, -5.3, 1.11], [6.18, -2.14, 1.1], [3.03, -2.14, 1.1], [3.0, 1.01, 1.13], [10.97, -0.52, 2.7], [4.64, -3.69, 2.66], [7.82, 2.65, 2.67], [1.47, -0.52, 2.68], [7.8, -3.69, 2.68], [7.8, -0.52, 2.68], [4.64, -0.53, 2.66], [4.64, 2.64, 2.71], [9.43, 1.09, 4.26], [3.09, -2.08, 4.25], [6.25, 4.26, 4.26], [6.25, -5.25, 4.26], [6.25, -2.08, 4.26], [6.26, 1.1, 4.26], [3.08, 1.09, 4.26], [9.42, -2.08, 4.27], [4.71, -3.63, 5.84], [4.7, -0.45, 5.79], [1.53, -0.46, 5.85], [7.86, -3.63, 5.85], [7.88, -0.46, 5.82], [7.88, 2.71, 5.82], [4.7, 2.72, 5.85], [11.05, -0.47, 5.86], [6.31, -2.0, 7.42], [6.32, 1.19, 7.38], [3.12, 1.18, 7.4], [9.48, -2.04, 7.43], [9.52, 1.16, 7.41], [3.15, -2.02, 7.38], [6.34, 4.3, 7.4], [6.32, -5.2, 7.42], [7.92, -0.33, 8.94], [8.02, 2.8, 8.95], [4.8, 2.75, 9.08], [11.13, -0.5, 9.01], [4.82, -3.6, 9.06], [4.69, -0.36, 8.83], [1.62, -0.4, 9.05], [7.89, -3.57, 9.03], [9.74, 0.92, 10.54], [3.42, -1.97, 10.55], [6.44, -5.07, 10.54], [6.19, -0.68, 10.78], [3.38, 1.2, 10.56], [9.12, -1.95, 10.59], [6.43, 4.31, 10.52], [7.4, 1.6, 10.89]]}, "notes_on_the_results": {"doubts": ["For Ni as an interstitial, or on a site beside an interstitial W atom, at the interface: at its highest point in either direction the two sides have sheared by 0.4 Å, which one defect couldn't do to a wide interface, so that barrier may depend on the cell's width."]}, "run_times": ["search for forms and paths on the learned potential PET-MAD, 23 runs (127 to 144 atoms): 2 to 2,693 s each on 8 vCPUs (AMD EPYC, AMD EPYC 9755, Intel Xeon).", "search for forms and paths on the learned potential PET-MAD, 2 runs (142 to 144 atoms): 5,664 to 10,896 s each on 16 vCPUs (AMD EPYC 9755).", "force constants on the learned potential PET-MAD, from which DFT's optimiser starts, 23 runs (142 to 144 atoms): 47 to 364 s each on 8 vCPUs (AMD EPYC 9755).", "r²SCAN relaxations of forms, paths and saddles in the DFT code, 24 runs (142 to 144 atoms): 42 to 515 s each on one H100.", "r²SCAN single point, with a search for lower electronic states, in the DFT code, 19 runs (127 to 144 atoms): 25 to 45 s each on one H100.", "PBEsol stresses of the perfect crystal, for its lattice, in the DFT code (1 atoms): 4 s on 16 vCPUs (AMD EPYC).", "PBEsol single point, with a search for lower electronic states, in the DFT code, 10 runs (127 to 144 atoms): 18 to 28 s each on one H100.", "RPBE stresses of the perfect crystal, for its lattice, in the DFT code (1 atoms): 5 s on 16 vCPUs (AMD EPYC).", "RPBE single point, with a search for lower electronic states, in the DFT code, 10 runs (127 to 144 atoms): 18 to 50 s each on one H100.", "r²SCAN single point, with a search for lower electronic states, in the DFT code, 2 runs (128 to 143 atoms): 710 to 775 s each on 16 vCPUs (Intel Xeon).", "PBEsol single point, with a search for lower electronic states, in the DFT code, 2 runs (128 to 143 atoms): 151 to 383 s each on 16 vCPUs (Intel Xeon).", "RPBE single point, with a search for lower electronic states, in the DFT code, 2 runs (128 to 143 atoms): 161 to 358 s each on 16 vCPUs (AMD EPYC 9R45, Intel Xeon).", "r²SCAN relaxations of forms, paths and saddles in the DFT code, 7 runs (127 to 129 atoms): 515 to 2,500 s each on 16 vCPUs (AMD EPYC 9755, Intel Xeon 6975P-C).", "r²SCAN relaxations of forms, paths and saddles in the DFT code, in which at least one calculation stopped for want of memory: 729 s on 16 vCPUs (AMD EPYC 9755).", "r²SCAN relaxations of forms, paths and saddles in the DFT code (129 atoms): 403 s on 32 vCPUs (AMD EPYC 9755)."]}